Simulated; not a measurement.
{"formula": "LaGaC", "space_group": "C2/m", "property": "relaxed structure and formation energy", "method": {"name": "r²SCAN", "program": "dft", "known_error": "On alloys and other crystals with few anions or none in our tests, it missed measured formation enthalpies by 0.05 eV per atom and volumes by 1.5% on average. Its competing phases and elements may have used one too. Put on one zero, their energies agreed within 0.13 meV per atom in nine of ten, but about one magnetic run in fifty ended in another state."}, "notes": ["A learned potential took the relaxation's first steps, and DFT finished it. No distortion of lower symmetry was looked for, except any that an order of spins or orbitals brings, so the crystal may be unstable against one.", "The hull is built from a list of measured and predicted phases of these elements, in the same method. Most of those were relaxed by a learned potential and then loosely by DFT, which in a few left the potential's cell as it was.", "The states at the Fermi level are averaged over about 0.1 eV.", "Our list of phases has no other structure of this formula, so none was compared."], "values": {"formation_energy_eV_per_atom": -0.572, "energy_above_hull_meV_per_atom": 0, "cohesive_energy_eV_per_atom": 5.37, "band_gap_eV": 0.0, "states_at_fermi_level_per_eV_per_atom": 0.21, "unenhanced_sommerfeld_coefficient_mJ_per_K2_per_mol_of_atoms": 0.5, "density_g_per_cm3": 5.97, "volume_Å3_per_atom": 20.47, "magnetic_order": "none", "dimensions_of_bonding": 3, "is_polar": false, "nearest_neighbours_Å": {"C–C": 1.3, "Ga–Ga": 2.46, "La–C": 2.53}, "neighbours": {"La": "5 C (1 at 2.53, 2 at 2.84 and 2 at 2.90 Å), 6 Ga at 3.30 to 3.49 Å and 1 La at 3.72 Å", "Ga": "3 Ga (2 at 2.46 and 1 at 2.48 Å) and 2 La at 3.30 Å", "C": "1 C at 1.30 Å and 5 La (1 at 2.53, 2 at 2.84 and 2 at 2.90 Å)"}, "lowest_mixture_of_other_formulas": [{"formula": "LaGa2", "space_group": "P6/mmm", "share_of_atoms": 0.5, "formation_energy_eV_per_atom": -0.819, "structure_is_from": "the Materials Project"}, {"formula": "LaC2", "space_group": "C2/c", "share_of_atoms": 0.5, "formation_energy_eV_per_atom": -0.324, "structure_is_from": "Alexandria"}], "energy_above_that_mixture_meV_per_atom": 0}, "structure": {"cell": {"a": 7.548, "b": 4.166, "c": 8.055, "beta": 104.08}, "sites": [["La", "4i", 0.0811, 0, 0.2998], ["Ga", "4i", 0.3336, 0, 0.9894], ["C", "4i", 0.4141, 0, 0.4602]], "relaxed_in": "r²SCAN", "before_relaxation": {"source": "a calculated one from the Alexandria database", "space_group": "C2/m", "cell": {"a": 7.627, "b": 4.176, "c": 8.005, "beta": 104.56}, "sites": [["La", "4i", 0.0825, 0, 0.3027], ["Ga", "4i", 0.3336, 0, 0.988], ["C", "4i", 0.4135, 0, 0.4604]]}}, "notes_on_the_results": {"notes": ["Through its 5 C, La shares a face with 1 La, edges with 6 La, and corners with 4 La (La–C–La 105°). That count leaves out Ga.", "The formation energy is relative to double hcp La, α-Ga and graphite.", "The LaC₂ in the mixture lies 2 meV per atom below a measured form, which is in space group I4/mmm (COD 4124622).", "The relaxed crystal is itself among the listed phases, one from Alexandria.", "No lower state came from starting with parallel spins.", "Its electrons could fill whole bands, but these overlap the next by at least 0.82 eV."]}, "run_times": {"relaxation_and_ground_state": ["The learned potential PET-MAD, first guess at the structure, which DFT may not use (6 atoms): 10 s on 4 vCPUs (Intel Xeon).", "r²SCAN single point, 5 runs (6 atoms): from 10 s (72 k-points, spin-polarised) to 23 s (720 k-points) on 4 vCPUs (AMD EPYC), summing to 76 s.", "r²SCAN relaxation (6 atoms, 324 k-points, 6 steps): 13 s on 16 vCPUs (AMD EPYC).", "r²SCAN single point with band energies (6 atoms, 384 k-points, bands at 501 k-points): 13 s on 16 vCPUs (AMD EPYC).", "Together these used 13 vCPU-minutes."]}}